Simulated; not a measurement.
{"formula": "GaAs", "crystal": "GaAs", "space_group": "F-43m", "property": "how much a point defect lowers the lattice thermal conductivity", "of": {"defect": "N on As's site", "site": "4c (0.25, 0.25, 0.25)", "charge": 0, "unpaired_electrons": 0, "guest's_distance_from_that_site_in_r²SCAN_Å": 0.0, "masses_amu": {"N": 14.0, "As": 74.9}, "1e20_per_cm3_as_percent_of_the_atoms": 0.23}, "series": ["Defects on As's site in GaAs, at a charge of 0, as scatterers of heat", "N on As's site in GaAs, at each charge, as a scatterer of heat", "N on As's site in different crystals, at a charge of 0, as a scatterer of heat"], "method": {"programs": "VASP 6.6.1 for the forces, phono3py 4.13 for three-phonon scattering and the Boltzmann equation, FourPhonon 1.3 for four-phonon scattering, and our own scripts for the sum over the three lowest branches, isotope scattering (by Tamura's formula), relaxations, force constants and T-matrix", "steps": ["The defect's spin and starting structure were taken from a separate search of ours in VASP, among several structures. By that search's energies in r²SCAN, set against HSE06's band edges, this is its stable charge for Fermi levels from 0 to 1.36 eV above the valence-band top, in a gap of 1.36 eV.", "It was relaxed in r²SCAN in supercells of 64 and 216 sites, and from r²SCAN's structure in HSE06 and in PBEsol in 64, each at that method's own lattice constants. Since one k-point can distort a defect in the small supercell, r²SCAN relaxed it there with 4 symmetric ones, and the force that one alone then leaves was taken out of the other two methods' relaxations. Its distances and stretching constants are given for the large supercell in r²SCAN, and for the small one in the other two.", "In each of those, force constants were calculated for the guest and its first neighbours, and for any far-moved or spin-bearing atoms and their neighbours, by moves of ±0.02 Å, with symmetry used for equivalent atoms. HSE06 and PBEsol take the change from the small supercell to the large one from r²SCAN. Further out, to about 11 Å, the change in the force constants comes from the defect's strain and the pure crystal's third-order constants.", "Each phonon's rate of scattering is the T-matrix's, which holds to all orders for one defect in an endless crystal (after Mingo and others, 2010). It's averaged over the defect's orientations, multiplied by the concentration, and added to the phonon's other rates. A rate that is given for a frequency is a weighted mean over the phonons within about 12% of it, each scaled to it as the fourth power (or within about 20% and as the square, for the pure crystal's). So near a sharp resonance it can be far from the rate at that very frequency. Mass and bonds interfere, so their separate parts don't add up to the whole. A resonance here is a frequency at which one scattering channel's phase shift rises through an odd multiple of π/2, where that channel scatters as strongly as it can. It may be sharp or very broad, and is counted only if the shift goes on by at least 0.1π before it falls back. The shifts are found with the crystal's spectrum smoothed over about 0.2% of its highest frequency, so a resonance that needs a sharper feature of that spectrum, such as a flat band's edge, isn't counted. In 200 tests on coarser grids of frequencies and wavevectors, 96% gave the same result within 3%. In the others the lowest resonance moved by up to 60%, or was found on only one grid.", "The pure crystal was relaxed in each method, at 0 K and with no thermal expansion. HSE06's was relaxed in r²SCAN with the hybrid's change in the forces and stress added, as found in a supercell of 64 atoms.", "Its harmonic force constants come from moving each atom by ±0.02 Å, in r²SCAN in a supercell of 216 atoms. HSE06's and PBEsol's are those, plus the method's own difference from r²SCAN in 64 atoms. Each supercell has one k-point, away from Γ, and a cutoff of 420 eV. The host's Ga has its d shell in the PAW core. The dipoles' long-range part has VASP's Born charges in PBEsol, and the electronic permittivity in r²SCAN from our DFT code. It's multiplied by 1.01 in HSE06 and 0.88 in PBEsol, as fitted to their distant force constants.", "Its third- and fourth-order constants were fitted to the forces in small, randomly shaken supercells, in r²SCAN and in PBEsol. HSE06 has no fit of its own. It takes r²SCAN's, with the third order multiplied by 1.03, the ratio of the two methods' cubic forces in one shaken supercell.", "The conductivity is the lattice's alone, with three-phonon, four-phonon and natural isotope scattering, and is a mean over directions unless one is named. Relaxation times were summed over a mesh of 29,791 wavevectors, except in the three lowest branches, which our own script summed over 6,000 distinct ones that crowd towards Γ. There the three- and four-phonon rates are interpolated, with the three-phonon ones near Γ calculated on meshes two and four times as fine. For longer waves than were calculated, both are taken to fall as the square of the frequency. What the full solution of the Boltzmann equation adds to the relaxation times' result was taken from a mesh of 9,261 wavevectors, and the tunnelling between branches was added."], "known_error": "This method missed our pass mark against measurements at 300 K. For 11 impurities that give few free carriers, r²SCAN's added thermal resistivity is typically off by a factor of 1.6, either way, where the mark was 1.5. The worst three are off by 2.5 to 3, and the conductivity itself typically by 22%. Of 21 pairs of their samples that differ clearly, 15 are in the right order. A twelfth impurity gave no result. The change in the force constants is cut off beyond the nearest atoms, in every method alike. Against r²SCAN's own forces for a frozen sound wave, on ten dopants, that put the bonds' part of the scattering off by about 10% in the middle of the acoustic band, and by a typical factor of 1.5 (2.7 at worst) at the lowest frequencies tested, either way. Against published calculations of 12 defects, r²SCAN's added resistivity is within 40% for nine. For three shallow dopants it's about two to four times smaller than theirs, which we haven't explained."}, "results": {"r²SCAN": {"mean_conductivity_at_300_K_W_per_m_K": {"pure": 43.2, "1e17 per cm³": 43.1, "1e18 per cm³": 42.9, "1e19 per cm³": 41.2, "1e20 per cm³": 32.2, "1e21 per cm³": 17.4}, "defects_per_cm3_that_lower_it_by": {"a tenth": 2.5e+19, "half": 5e+20}, "with_1e20_defects_per_cm3": {"fall_at_300_K_percent": 25, "added_thermal_resistivity_at_300_K_m_K_per_kW": 7.9, "conductivity_at_300_K_with_part_of_the_scattering_W_per_m_K": {"the change of mass alone": 37.0, "the change of the bonds alone": 33.9}, "other_conductivities_W_per_m_K": {"at 200 K": {"pure": 70.5, "with_defects": 47.5}, "at 400 K": {"pure": 30.7, "with_defects": 24.4}, "at 600 K": {"pure": 19.0, "with_defects": 16.3}, "with boundaries that limit free paths to 20 nm, at 300 K": {"pure": 7.19, "with_defects": 5.75}, "with boundaries that limit free paths to 100 nm, at 300 K": {"pure": 16.6, "with_defects": 11.9}, "with boundaries that limit free paths to 1000 nm, at 300 K": {"pure": 31.2, "with_defects": 22.0}}, "below_which_half_of_the_heat_is_carried_by_relaxation_times_at_300_K": {"frequency_THz": {"pure": 1.8}, "free_path_nm": {"pure": 190}}, "mean_scattering_rates_of_phonons_at_300_K_per_ns": {"0.5 THz": {"by_the_defects": 0.0093, "by_their_mass_alone": 0.0081, "by_their_bonds_alone": 0.0015, "in_the_pure_crystal": 2.2}, "1 THz": {"by_the_defects": 0.19, "by_their_mass_alone": 0.14, "by_their_bonds_alone": 0.071, "in_the_pure_crystal": 4.8}, "1.5 THz": {"by_the_defects": 1.7, "by_their_mass_alone": 0.8, "by_their_bonds_alone": 1.1, "in_the_pure_crystal": 9.0}, "2 THz": {"by_the_defects": 12, "by_their_mass_alone": 4.1, "by_their_bonds_alone": 9.4, "in_the_pure_crystal": 30}, "3 THz": {"by_the_defects": 76, "by_their_mass_alone": 20, "by_their_bonds_alone": 67, "in_the_pure_crystal": 49}, "4 THz": {"by_the_defects": 18, "by_their_mass_alone": 7.0, "by_their_bonds_alone": 6.0, "in_the_pure_crystal": 85}}}, "lowest_resonance": {"frequency_THz": 3.5}, "the_guest's_neighbours": [{"to": "4 Ga", "distance_Å": 2.07, "stretching_constant_eV_per_Å2": 3.8}], "As's_neighbours_in_the_pure_crystal": [{"to": "4 Ga", "distance_Å": 2.46, "stretching_constant_eV_per_Å2": 5.9}], "principal_stiffnesses_against_moving_that_atom_alone_eV_per_Å2": {"N": [11.0, 11.0, 11.0], "As in the pure crystal": [11.4, 11.4, 11.4]}}, "HSE06": {"mean_conductivity_at_300_K_W_per_m_K": {"pure": 46.9, "1e17 per cm³": 46.9, "1e18 per cm³": 46.7, "1e19 per cm³": 44.7, "1e20 per cm³": 34.8, "1e21 per cm³": 18.7}, "defects_per_cm3_that_lower_it_by": {"a tenth": 2.4e+19, "half": 4.9e+20}, "with_1e20_defects_per_cm3": {"fall_at_300_K_percent": 26, "added_thermal_resistivity_at_300_K_m_K_per_kW": 7.4, "conductivity_at_300_K_with_part_of_the_scattering_W_per_m_K": {"the change of mass alone": 40.0, "the change of the bonds alone": 36.9}, "other_conductivities_W_per_m_K": {"at 200 K": {"pure": 76.5, "with_defects": 51.4}, "at 400 K": {"pure": 33.4, "with_defects": 26.4}, "at 600 K": {"pure": 20.8, "with_defects": 17.7}, "with boundaries that limit free paths to 20 nm, at 300 K": {"pure": 7.42, "with_defects": 5.92}, "with boundaries that limit free paths to 100 nm, at 300 K": {"pure": 17.3, "with_defects": 12.4}, "with boundaries that limit free paths to 1000 nm, at 300 K": {"pure": 33.3, "with_defects": 23.3}}, "below_which_half_of_the_heat_is_carried_by_relaxation_times_at_300_K": {"frequency_THz": {"pure": 1.8}, "free_path_nm": {"pure": 220}}, "mean_scattering_rates_of_phonons_at_300_K_per_ns": {"0.5 THz": {"by_the_defects": 0.0089, "by_their_mass_alone": 0.0077, "by_their_bonds_alone": 0.0014, "in_the_pure_crystal": 1.9}, "1 THz": {"by_the_defects": 0.18, "by_their_mass_alone": 0.13, "by_their_bonds_alone": 0.063, "in_the_pure_crystal": 4.4}, "1.5 THz": {"by_the_defects": 1.4, "by_their_mass_alone": 0.74, "by_their_bonds_alone": 0.88, "in_the_pure_crystal": 7.9}, "2 THz": {"by_the_defects": 10, "by_their_mass_alone": 3.8, "by_their_bonds_alone": 7.8, "in_the_pure_crystal": 27}, "3 THz": {"by_the_defects": 77, "by_their_mass_alone": 21, "by_their_bonds_alone": 68, "in_the_pure_crystal": 50}, "4 THz": {"by_the_defects": 32, "by_their_mass_alone": 7.2, "by_their_bonds_alone": 12, "in_the_pure_crystal": 70}}}, "lowest_resonance": {"frequency_THz": 3.5}, "the_guest's_neighbours": [{"to": "4 Ga"}], "As's_neighbours_in_the_pure_crystal": [{"to": "4 Ga", "distance_Å": 2.45, "stretching_constant_eV_per_Å2": 6.1}], "principal_stiffnesses_against_moving_that_atom_alone_eV_per_Å2": {"N": [11.7, 11.7, 11.7], "As in the pure crystal": [11.9, 11.9, 11.9]}}, "PBEsol": {"mean_conductivity_at_300_K_W_per_m_K": {"pure": 36.9, "1e17 per cm³": 36.9, "1e18 per cm³": 36.8, "1e19 per cm³": 35.6, "1e20 per cm³": 28.6, "1e21 per cm³": 15.9}, "defects_per_cm3_that_lower_it_by": {"a tenth": 3.2e+19, "half": 6.1e+20}, "with_1e20_defects_per_cm3": {"fall_at_300_K_percent": 23, "added_thermal_resistivity_at_300_K_m_K_per_kW": 7.9, "conductivity_at_300_K_with_part_of_the_scattering_W_per_m_K": {"the change of mass alone": 32.5, "the change of the bonds alone": 30.2}, "other_conductivities_W_per_m_K": {"at 200 K": {"pure": 61.0, "with_defects": 42.8}, "at 400 K": {"pure": 26.2, "with_defects": 21.5}, "at 600 K": {"pure": 16.1, "with_defects": 14.1}, "with boundaries that limit free paths to 20 nm, at 300 K": {"pure": 6.14, "with_defects": 5.01}, "with boundaries that limit free paths to 100 nm, at 300 K": {"pure": 13.6, "with_defects": 10.2}, "with boundaries that limit free paths to 1000 nm, at 300 K": {"pure": 25.8, "with_defects": 19.0}}, "below_which_half_of_the_heat_is_carried_by_relaxation_times_at_300_K": {"frequency_THz": {"pure": 1.6}, "free_path_nm": {"pure": 250}}, "mean_scattering_rates_of_phonons_at_300_K_per_ns": {"0.5 THz": {"by_the_defects": 0.012, "by_their_mass_alone": 0.01, "by_their_bonds_alone": 0.0021, "in_the_pure_crystal": 1.9}, "1 THz": {"by_the_defects": 0.26, "by_their_mass_alone": 0.17, "by_their_bonds_alone": 0.11, "in_the_pure_crystal": 5.0}, "1.5 THz": {"by_the_defects": 3.0, "by_their_mass_alone": 1.1, "by_their_bonds_alone": 2.0, "in_the_pure_crystal": 11}, "2 THz": {"by_the_defects": 21, "by_their_mass_alone": 5.8, "by_their_bonds_alone": 18, "in_the_pure_crystal": 44}, "3 THz": {"by_the_defects": 75, "by_their_mass_alone": 24, "by_their_bonds_alone": 70, "in_the_pure_crystal": 70}, "4 THz": {"by_the_defects": 12, "by_their_mass_alone": 7.0, "by_their_bonds_alone": 4.1, "in_the_pure_crystal": 130}}}, "lowest_resonance": {"frequency_THz": 3.2}, "the_guest's_neighbours": [{"to": "4 Ga", "stretching_constant_eV_per_Å2": 3.9}], "As's_neighbours_in_the_pure_crystal": [{"to": "4 Ga", "distance_Å": 2.46, "stretching_constant_eV_per_Å2": 5.9}], "principal_stiffnesses_against_moving_that_atom_alone_eV_per_Å2": {"N": [10.9, 10.9, 10.9], "As in the pure crystal": [10.9, 10.9, 10.9]}}}, "structure": {"host": {"cell_in_Å": {"r²SCAN": {"a": 5.672}, "HSE06": {"a": 5.667}, "PBEsol": {"a": 5.683}}, "sites_in_r²SCAN": [["Ga", "4a", 0.0, 0.0, 0.0], ["As", "4c", 0.25, 0.25, 0.25]], "starting_structure": "a measured one from the Crystallography Open Database"}, "the_guest's_place_in_r²SCAN_as_fractions_of_the_cell": [0.25, 0.25, 0.25], "nearby_atoms_in_r²SCAN_in_Å_from_the_guest_with_x_along_a_and_y_in_the_plane_of_a_and_b": [["N", 0.0, 0.0, 0.0], ["Ga", -1.2, -1.2, -1.2], ["Ga", 1.2, 1.2, -1.2], ["Ga", 1.2, -1.2, 1.2], ["Ga", -1.2, 1.2, 1.2], ["As", 2.76, 2.76, 0.0], ["As", -2.76, -2.76, 0.0], ["As", -2.76, 0.0, -2.76], ["As", 0.0, 2.76, -2.76], ["As", 2.76, 0.0, 2.76], ["As", 0.0, -2.76, 2.76], ["As", 2.76, -2.76, 0.0], ["As", 0.0, -2.76, -2.76], ["As", 2.76, 0.0, -2.76], ["As", -2.76, 2.76, 0.0], ["As", -2.76, 0.0, 2.76], ["As", 0.0, 2.76, 2.76]]}, "notes": {"on all the methods": ["These values are for this defect alone, spread at random, with no clusters or precipitates. The higher concentrations may be far more than the crystal can dissolve.", "Spin–orbit coupling is left out.", "In r²SCAN, the added resistivity at 1e20 per cm³ changes by 0.92% without the finest mesh of wavevectors, by relaxation times.", "The pure crystal's own force constants and scattering rates were calculated once beforehand, in 113 core-hours, which the runs below leave out."]}, "run_times": ["r²SCAN relaxation in VASP, 2 runs (64 to 216 atoms): 443 to 863 s each on 32 vCPUs (AMD EPYC).", "r²SCAN relaxation in VASP (64 atoms): 105 s on 16 vCPUs (AMD EPYC).", "r²SCAN force constants in VASP (64 atoms): 843 s on 16 vCPUs (Intel Xeon).", "the change in the force constants, and the supercell's stability, 4 runs: 2 s each on 4 vCPUs (AMD EPYC, Intel Xeon).", "r²SCAN force constants in VASP, 3 runs (216 atoms): 1,334 to 2,212 s each on 32 vCPUs (AMD EPYC, Intel Xeon).", "the T-matrix, and the Boltzmann equation in phono3py, 3 runs: 293 to 302 s each on 16 vCPUs (AMD EPYC, Intel Xeon).", "the scattering's phase shifts, for any resonances, 3 runs: 69 to 122 s each on 16 vCPUs (AMD EPYC, Intel Xeon).", "HSE06 relaxation in VASP (64 atoms): 317 s on 16 vCPUs (AMD EPYC).", "HSE06 force constants in VASP (64 atoms): 1,612 s on 16 vCPUs (AMD EPYC).", "PBEsol relaxation in VASP (64 atoms): 50 s on 16 vCPUs (AMD EPYC).", "PBEsol force constants in VASP (64 atoms): 406 s on 16 vCPUs (Intel Xeon)."]}